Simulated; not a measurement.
{"formula": "Y12Cu6Al", "space_group": "Im-3", "property": "relaxed structure and formation energy", "method": {"name": "r²SCAN", "program": "dft", "known_error": "On alloys and other crystals with few anions or none in our tests, it missed measured formation enthalpies by 0.05 eV per atom and volumes by 1.5% on average. Its competing phases and elements may have used any of our builds. Put on one zero, their energies agreed within 0.13 meV per atom in nine of ten, but about one magnetic run in fifty ended in another state."}, "notes": ["A learned potential took the relaxation's first steps, and DFT finished it. No distortion of lower symmetry was looked for, except any that an order of spins or orbitals brings, so the crystal may be unstable against one.", "The hull is built from a list of measured and predicted phases of these elements, in the same method. Most of those were relaxed by a learned potential and then loosely by DFT, which in a few left the potential's cell as it was.", "In our tests the cohesive energies of 22 transition metals missed by 0.4 eV per atom on average, and a compound carries its elements' errors in proportion.", "The states at the Fermi level are averaged over about 0.1 eV.", "The formation energy is relative to hcp Y (ferromagnetic in r²SCAN, unlike the real metal; the moments lower that metal by about 40 meV per Y atom), fcc Cu and fcc Al.", "Our list of phases has no other structure of this formula, so none was compared."], "structure": {"cell": {"a": 9.857}, "sites": [["Y", "24g", 0, 0.1873, 0.2981], ["Cu", "12e", 0.1232, 0, 0.5], ["Al", "2a", 0, 0, 0]], "relaxed_in": "r²SCAN", "before_relaxation": {"source": "a calculated one from the Alexandria database", "space_group": "Im-3", "cell": {"a": 9.867}, "sites": [["Y", "24g", 0, 0.1874, 0.2956], ["Cu", "12e", 0.1242, 0, 0.5], ["Al", "2a", 0, 0, 0]]}}, "values": {"formation_energy_eV_per_atom": -0.2, "energy_above_hull_meV_per_atom": 6, "cohesive_energy_eV_per_atom": 4.22, "band_gap_eV": 0.0, "states_at_fermi_level_per_eV_per_atom": 0.49, "unenhanced_sommerfeld_coefficient_mJ_per_K2_per_mol_of_atoms": 1.15, "density_g_per_cm3": 5.12, "volume_Å3_per_atom": 25.2, "magnetic_order": "none", "dimensions_of_bonding": 3, "is_polar": false, "nearest_neighbours_Å": {"Cu–Cu": 2.43, "Y–Cu": 2.73, "Y–Al": 3.47}, "neighbours": {"Y": "4 Cu (1 at 2.73, 2 at 2.97 and 1 at 3.53 Å), 1 Al at 3.47 Å and 9 Y (4 at 3.64, 4 at 3.67 and 1 at 3.69 Å)", "Cu": "1 Cu at 2.43 Å and 8 Y (2 at 2.73, 4 at 2.97 and 2 at 3.53 Å)", "Al": "12 Y at 3.47 Å [icosahedron]"}, "lowest_mixture_of_other_formulas": [{"formula": "YCu", "space_group": "Pnma", "share_of_atoms": 0.632, "formation_energy_eV_per_atom": -0.242, "structure_is_from": "the Materials Project"}, {"formula": "Y", "share_of_atoms": 0.21}, {"formula": "Y2Al", "space_group": "Pnma", "share_of_atoms": 0.158, "formation_energy_eV_per_atom": -0.336, "structure_is_from": "the Materials Project"}], "energy_above_that_mixture_meV_per_atom": 6}, "notes_on_the_results": {"notes": ["The relaxed crystal is itself among the listed phases, one from Alexandria.", "No lower state came from starting with parallel spins."]}, "run_times": {"relaxation_and_ground_state": ["The learned potential PET-MAD, first guess at the structure, which DFT may not use (19 atoms): 13 s on 4 vCPUs (AMD EPYC).", "r²SCAN single point, 4 runs (19 atoms): from 16 s (4×4×4 k-mesh, light settings) to 32 s (3×3×3 k-mesh, spin-polarised) on 4 vCPUs (Intel Xeon), summing to 1.8 min.", "r²SCAN single point (19 atoms, 6×6×6 k-mesh): 13 s on 16 vCPUs (Intel Xeon).", "r²SCAN relaxation (19 atoms, 5×5×5 k-mesh, 5 steps): 17 s on 16 vCPUs (Intel Xeon).", "r²SCAN single point with band energies (19 atoms, 5×5×5 k-mesh, bands at 35 k-points): 11 s on 16 vCPUs (Intel Xeon).", "Together these used 19 vCPU-minutes."]}}